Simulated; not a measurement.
{"material": "amorphous Fe₇₆P₂₄", "nominal_atomic_percent": {"Fe": 76.0, "P": 24.0}, "how_its_cells_were_made": "The learned potential PET-OMat-S 1.0 cooled 4 melts of about 100 atoms (starting temperature 1500 to 1600 K) at 17 K/ps, with its pressure corrected to DFT's, to 45% of their starting temperature, and then to 300 K in a few ps. VASP, in r²SCAN at one k-point, with collinear spin from a ferromagnetic start, then relaxed each glass's atoms and volume at 0 K. So fast a quench leaves more disorder than a real glass has, and the composition may really crystallise or unmix.", "cell": "Number 3 of 4. One cell's values scatter about the glass's.", "atoms_in_the_cell": {"Fe": 76, "P": 24}, "structure": {"method": "A learned potential's quench, relaxed in r²SCAN by VASP.", "cubic_cell_side_angstrom": 10.534, "positions_angstrom": {"Fe": [[8.53, 4.17, 3.97], [5.89, 1.76, 2.16], [5.79, 5.41, 0.36], [3.26, 9.95, 4.73], [2.17, 5.91, 2.42], [5.05, 0.97, 4.88], [10.42, 7.5, 2.89], [5.59, 9.03, 4.12], [9.67, 1.51, 9.31], [6.07, 7.54, 2.06], [4.88, 5.68, 6.85], [1.91, 3.55, 7.42], [5.84, 1.47, 7.38], [9.35, 7.66, 0.25], [3.4, 8.06, 2.67], [8.3, 2.24, 7.28], [8.04, 8.97, 2.05], [0.3, 9.92, 9.94], [6.3, 7.79, 6.39], [5.38, 3.69, 8.71], [6.99, 1.61, 9.88], [1.58, 9.89, 2.8], [7.91, 3.68, 1.3], [0.7, 1.1, 1.15], [10.33, 5.46, 0.96], [9.5, 6.1, 4.73], [4.22, 7.8, 0.23], [4.53, 1.35, 9.85], [8.65, 4.51, 6.55], [0.45, 5.84, 6.91], [4.13, 5.25, 4.19], [8.05, 8.45, 8.35], [9.28, 1.69, 5.16], [8.3, 9.85, 10.25], [1.45, 7.93, 1.01], [3.86, 7.45, 5.37], [2.23, 8.45, 9.24], [3.26, 3.67, 9.8], [7.22, 0.18, 3.63], [7.87, 7.97, 4.36], [3.22, 1.49, 2.94], [2.22, 3.68, 3.84], [4.4, 3.39, 6.07], [9.76, 0.33, 3.15], [8.49, 1.08, 1.23], [8.07, 6.22, 2.51], [10.18, 2.9, 2.71], [2.93, 10.16, 0.87], [8.16, 3.8, 9.3], [2.12, 8.32, 6.68], [2.7, 5.85, 0.12], [0.5, 1.62, 7.11], [1.81, 1.46, 9.23], [6.9, 5.42, 5.33], [6.79, 7.76, 10.31], [3.37, 0.1, 7.49], [2.54, 6.08, 8.15], [0.25, 3.75, 5.37], [6.84, 2.57, 5.01], [6.18, 4.52, 2.89], [0.9, 10.44, 5.33], [8.58, 7.01, 6.68], [6.93, 5.93, 8.23], [7.15, 10.24, 6.12], [3.98, 3.75, 1.72], [1.55, 6.19, 4.69], [10.4, 8.09, 5.55], [5.96, 9.73, 8.56], [10.51, 8.07, 8.06], [4.42, 7.93, 8.02], [1.54, 3.69, 1.32], [9.55, 10.2, 7.18], [9.33, 5.93, 8.81], [2.58, 1.82, 5.57], [0.83, 4.37, 9.51], [6.02, 10.11, 0.86]], "P": [[1.75, 8.34, 4.37], [9.06, 9.8, 4.98], [9.97, 3.01, 0.45], [2.8, 5.1, 6.09], [5.83, 3.23, 0.36], [4.35, 6.03, 1.92], [7.98, 5.75, 0.13], [0.22, 5.0, 3.23], [7.81, 0.32, 8.26], [10.23, 9.46, 1.48], [4.05, 9.74, 9.58], [3.69, 2.29, 7.91], [8.05, 2.21, 3.12], [2.86, 1.9, 0.78], [5.77, 6.82, 4.15], [4.6, 3.0, 3.85], [10.19, 3.6, 7.79], [6.55, 3.81, 6.94], [1.12, 1.54, 3.72], [4.43, 10.23, 2.63], [4.61, 5.86, 9.11], [0.8, 6.71, 9.67], [4.89, 9.56, 6.29], [1.17, 10.1, 7.84]]}}, "density": {"method": "The volume that VASP's r²SCAN gave after the learned potential's quench.", "known_error": "Against 31 measured amorphous metals it was 3% high on average, and its root-mean-square error in a change was 9%.", "g_per_cm3": 7.08}}